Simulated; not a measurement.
{"formula": "TiN", "space_group": "Fm-3m", "property": "the elastic constants, and the bulk, shear and Young's moduli", "method": {"name": "small strains, starting from the crystal as relaxed in rev-vdW-DF2", "program": "VASP 6.6.1", "run_in": "rev-vdW-DF2", "as_run": ["VASP strained the relaxed crystal, in rev-vdW-DF2."], "in_general": "The cell is strained slightly along each independent direction, its atoms are relaxed, and the elastic constants are read from the stresses, in the ground state's own method and magnetic order. The moduli are Hill's means for a dense polycrystal at 0 K. They say how a perfect crystal gives at first, and nothing of when it yields or breaks. Our DFT code, VASP or ABINIT gives the forces and stresses, and our own scripts fit the constants to them. Outside our DFT code they also relax the atoms, and they correct VASP's stress for its cutoff."}, "notes": ["VASP strained the relaxed crystal, in rev-vdW-DF2."], "values": {"bulk_modulus_in_GPa": 290, "shear_modulus_in_GPa": 196, "Young's_modulus_in_GPa": 480}, "structure": {"cell": {"a": 4.227}, "sites": [["Ti", "4a", 0, 0, 0], ["N", "4b", 0.5, 0.5, 0.5]], "relaxed_in": "rev-vdW-DF2", "starting_structure": "a measured one from the Crystallography Open Database"}, "notes_on_the_results": {"notes": ["Elastic constants in GPa (atoms relaxed under strains of about 2%): C₁₁ = 622, C₁₂ = 125, C₄₄ = 167.", "A polycrystal, by Hill's mean: bulk modulus 290 GPa, shear modulus 196 GPa, Young's modulus 480 GPa, Poisson's ratio 0.22."]}, "run_times": {"this_calculation": ["The learned potential PET-OMat, finite-difference Hessian to precondition DFT's relaxation, 2 runs (2 atoms): 1 s each on 4 vCPUs (AMD EPYC).", "VASP, rev-vdW-DF2 relaxation in a fixed cell for the elastic constants, 2 runs (2 atoms, 27×27×27 k-mesh, 1 step): 82 to 84 s each on 16 vCPUs (AMD EPYC).", "Together these used 44 vCPU-minutes."]}}